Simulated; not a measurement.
{"formula": "UOs2Zn20", "space_group": "Fd-3m", "property": "a calculation that gave no result", "of": {"calculation": "small strains"}, "method": {"name": "small strains, for the crystal as relaxed in r²SCAN", "program": "The DFT code for the ground state"}, "notes": ["The remaining notes are on the crystal's structure and ground state.", "A partly filled 5f shell has several states in r²SCAN, and a calculation can end in one that is up to 0.1 eV per atom above the lowest, with another gap and another ranking of the magnetic orders. In our tests, r²SCAN's volumes for metals with moments on uranium ran from 4% too small to 7% too large.", "DFT can miss strong correlation in the 5f bands of uranium, so the real states at the Fermi level may be quite different.", "r²SCAN can give a metal moments that are too large, or that the real one lacks, and can choose the wrong order."], "caution": "The crystal's structure or ground state is in some doubt; see the notes after the results.", "structure": {"origin_choice": 2, "cell": {"a": 14.13}, "sites": [["U", "8a", 0.125, 0.125, 0.125], ["Os", "16d", 0.5, 0.5, 0.5], ["Zn", "16c", 0, 0, 0], ["Zn", "48f", 0.4882, 0.125, 0.125], ["Zn", "96g", 0.0594, 0.0594, 0.3251]], "relaxed_in": "r²SCAN", "starting_structure": "a calculated one from the Materials Project"}, "ground_state": {"method": "r²SCAN", "program": "dft", "energy_above_hull_meV_per_atom": 0, "magnetic_order": "antiferromagnetic"}, "notes_on_the_results": {"notes": ["A strained cell's calculation didn't finish.", "The remaining notes are on the crystal's structure and ground state.", "The ground state's moments on uranium are the spins alone, without the orbital moments that spin–orbit coupling brings. The real moments on uranium, and their order, may be quite different, and in many such metals they vanish.", "In its magnetic order, a distortion shifts atoms by up to 0.02 Å, which is averaged out in the structure that is given."]}, "run_times": {"this_calculation": ["r²SCAN relaxation in a fixed cell for the elastic constants, with its SCF unconverged (92 atoms, 5×5×5 k-mesh, spin-polarised): 6.0 h on 32 vCPUs (Intel Xeon).", "r²SCAN relaxation in a fixed cell for the elastic constants (92 atoms, 5×5×5 k-mesh, spin-polarised, 5 steps): 3.9 h on 32 vCPUs (Intel Xeon).", "r²SCAN relaxation in a fixed cell for the elastic constants, unfinished (92 atoms, 5×5×5 k-mesh, spin-polarised): 9.1 h on 32 vCPUs (Intel Xeon).", "Together these used 607 vCPU-hours."]}}